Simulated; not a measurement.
{"formula": "SrNbO2N", "space_group": "I4/mcm", "property": "spin–orbit splittings at the band edges", "method": {"name": "r²SCAN with spin–orbit coupling", "program": "dft", "known_error": "In our tests on 11 semiconductors with no atom heavier than tellurium, r²SCAN's split-off energies were typically 5% under the measured ones (in Carrier and Wei, arXiv:cond-mat/0403409), while its gaps are usually too narrow, and its spin splittings have had only one test against measurement (Sakano et al., arXiv:1205.3005)."}, "notes": ["The bands, and so the gap, were made self-consistent with spin–orbit coupling, with no atom moved.", "The crystal has an inversion, which with time reversal keeps every level twofold, so no band's spins are split."], "caution": "Some of these results are doubtful; see the notes after them.", "structure": {"cell": {"a": 5.635, "c": 8.185}, "sites": [["Sr", "4b", 0, 0.5, 0.25], ["Nb", "4c", 0, 0, 0], ["O", "8h", 0.2005, 0.7005, 0], ["N", "4a", 0, 0, 0.25]], "relaxed_in": "r²SCAN", "starting_structure": "a calculated one from the Open Quantum Materials Database"}, "values": {"r²SCAN_gap_without_the_coupling_eV": 0.64, "r²SCAN_gap_with_the_coupling_eV": 0.63, "valence_top_at": "Γ", "conduction_bottom_at": "Γ", "valence_spin_splitting_meV": 0, "valence_spin_splitting_coefficient_α_eV_Å": 0, "conduction_spin_splitting_meV": 0, "conduction_spin_splitting_coefficient_α_eV_Å": 0}, "measured": ["Measured: band gap 1.8 eV (perovskite, powder, UV-vis diffuse reflectance spectroscopy)."], "ground_state": {"method": "r²SCAN", "program": "dft", "energy_above_hull_meV_per_atom": 59, "magnetic_order": "none"}, "notes_on_the_results": {"notes": ["Without the coupling, the conduction edge at Γ has three levels within 160 meV. With it, the second pair of levels there lies 138 meV higher than the first, and the third 211 meV higher. The closest fit to one threefold level has a split-off energy of 95 meV, with the reverse of the coupling's sign in p orbitals. That doesn't count as a value, since unrelated levels can fit an energy so far under their spread by chance.", "Without the coupling, the valence edge isn't a threefold level that lies clear of the other bands, so it gets no split-off energy.", "The remaining notes are on the crystal's structure and ground state.", "The crystal lies 59 meV per atom above another structure of this formula, one from OQMD in space group Ima2.", "At its size, the gap in r²SCAN is typically 20 to 40% too narrow, by our tests, and can be under half the real one."]}, "run_times": {"this_property": ["r²SCAN+SOC single point with band energies (10 atoms, 5×5×5 k-mesh, with a search for the band edges over many further k-points): 7 s on 16 vCPUs (Intel Xeon)."]}}